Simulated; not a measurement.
{"formula": "Y6Se5S", "space_group": "C2/m", "property": "relaxed structure and formation energy", "method": {"name": "r²SCAN", "program": "dft", "known_error": "On compounds other than oxides and halides in our tests, it missed measured formation enthalpies by 0.06 eV per atom and volumes by 1.6% on average. Its competing phases and elements may have used any of our builds. Put on one zero, their energies agreed within 0.13 meV per atom in nine of ten, but about one magnetic run in fifty ended in another state."}, "notes": ["A learned potential took the relaxation's first steps, and DFT finished it. No distortion of lower symmetry was looked for, except any that an order of spins or orbitals brings, so the crystal may be unstable against one.", "The hull is built from a list of measured and predicted phases of these elements, in the same method. Most of those were relaxed by a learned potential and then loosely by DFT, which in a few left the potential's cell as it was.", "In our tests the cohesive energies of 22 transition metals missed by 0.4 eV per atom on average, and a compound carries its elements' errors in proportion.", "The states at the Fermi level are averaged over about 0.1 eV.", "A label such as Y1 counts that element's sites, in the structure's order.", "The formation energy is relative to hcp Y (ferromagnetic in r²SCAN, unlike the real metal; the moments lower that metal by about 40 meV per Y atom), trigonal Se and orthorhombic S₈.", "Our list of phases has no other structure of this formula, so none was compared."], "values": {"formation_energy_eV_per_atom": -2.061, "energy_above_hull_meV_per_atom": 0, "cohesive_energy_eV_per_atom": 5.42, "band_gap_eV": 0.0, "states_at_fermi_level_per_eV_per_atom": 0.3, "unenhanced_sommerfeld_coefficient_mJ_per_K2_per_mol_of_atoms": 0.7, "density_g_per_cm3": 5.64, "volume_Å3_per_atom": 23.57, "magnetic_order": "none", "dimensions_of_bonding": 3, "is_polar": false, "nearest_neighbours_Å": {"Y–S": 2.66, "Y–Se": 2.87}, "neighbours": {"Y1": "1 S at 2.67 Å and 5 Se (2 at 2.88, 2 at 2.92 and 1 at 3.06 Å) [YSSe₅ octahedron, angles 86 to 94°]", "Y2": "1 S at 2.66 Å and 5 Se (2 at 2.87, 2 at 2.88 and 1 at 3.02 Å) [YSSe₅ octahedron, angles 85 to 95°]", "Se1": "6 Y (4 at 2.88 and 2 at 3.06 Å)", "Se2": "6 Y (2 at 2.87, 2 at 2.92 and 2 at 3.02 Å)", "Se3": "6 Y (2 at 2.87 and 4 at 2.88 Å)", "S": "6 Y (4 at 2.66 and 2 at 2.67 Å)"}, "shortest_distances_of_other_pairs_Å": {"Y–Y": 3.76}, "lowest_mixture_of_other_formulas": [{"formula": "YSe", "space_group": "P6_3/mmc", "share_of_atoms": 0.667, "formation_energy_eV_per_atom": -2.01, "structure_is_from": "OQMD"}, {"formula": "Y2SeS", "space_group": "R-3m", "share_of_atoms": 0.333, "formation_energy_eV_per_atom": -2.153, "structure_is_from": "Alexandria"}], "energy_above_that_mixture_meV_per_atom": -3}, "structure": {"cell": {"a": 7.024, "b": 12.164, "c": 7.016, "beta": 109.31}, "sites": [["Y", "4i", 0.2695, 0, 0.7356], ["Y", "8j", 0.2314, 0.3451, 0.7322], ["Se", "2a", 0, 0, 0], ["Se", "4g", 0, 0.3271, 0], ["Se", "4h", 0, 0.1656, 0.5], ["S", "2d", 0, 0.5, 0.5]], "relaxed_in": "r²SCAN", "before_relaxation": {"source": "a calculated one from the Alexandria database", "space_group": "C2/m", "cell": {"a": 7.041, "b": 12.205, "c": 7.046, "beta": 109.3}, "sites": [["Y", "4i", 0.2686, 0, 0.7373], ["Y", "8j", 0.2323, 0.3447, 0.7328], ["Se", "2a", 0, 0, 0], ["Se", "4g", 0, 0.3268, 0], ["Se", "4h", 0, 0.1656, 0.5], ["S", "2d", 0, 0.5, 0.5]]}}, "notes_on_the_results": {"notes": ["Through its 5 Se and 1 S, each Y shares edges with 12 Y, and corners with 6 Y (Y–S/Se–Y 171 to 180°).", "The YSe in the mixture lies 3 meV per atom below a measured form, which is in space group Fm-3m (COD 1538958).", "The relaxed crystal is itself among the listed phases, one from Alexandria.", "No lower state came from starting with parallel spins."]}, "run_times": {"relaxation_and_ground_state": ["The learned potential PET-MAD, first guess at the structure, which DFT may not use (12 atoms): 10 s on 4 vCPUs (AMD EPYC).", "r²SCAN single point, 2 runs (12 atoms): 16 s (5×5×5 k-mesh, light settings) and 17 s (36 k-points, spin-polarised) on 4 vCPUs (AMD EPYC).", "r²SCAN single point, 3 runs (12 atoms): from 10 s (5×5×5 k-mesh, spin-polarised, light settings) to 12 s (288 k-points) on 16 vCPUs (AMD EPYC), summing to 33 s.", "r²SCAN relaxation (12 atoms, 135 k-points, 7 steps): 18 s on 16 vCPUs (AMD EPYC).", "r²SCAN single point with band energies (12 atoms, 180 k-points, bands at 230 k-points): 22 s on 16 vCPUs (AMD EPYC).", "Together these used 22 vCPU-minutes."]}}